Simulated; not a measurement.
{"formula": "Ga2SbTe4Cl7", "space_group": "P2_1/c", "property": "effective masses", "method": {"name": "r²SCAN+rVV10 without spin–orbit coupling or phonons, as the bare bands' conductivity masses, averaged over each edge's carriers at 300 K", "program": "The DFT code and BoltzTraP2 26.3.1", "known_error": "In our tests against HSE06 with spin–orbit coupling, r²SCAN's mean masses were 8% off for the electrons of 12 semiconductors and 13% off for the holes of nine, which were mostly too light."}, "notes": ["A carrier's mass is the harmonic mean over directions.", "The distance to the next band is the least at one k-point, among the states within 0.1 eV of the edge.", "Spin–orbit coupling on its heavy atoms can change the masses markedly.", "The remaining notes are on the crystal's structure and ground state.", "The gap of a halide in r²SCAN+rVV10 is typically 25 to 35% too narrow, by our tests.", "With spin–orbit coupling a gap in r²SCAN+rVV10 is usually too narrow, so it needn't be nearer the real one than the gap without."], "caution": "The crystal's structure or ground state is in some doubt; see the notes after the results.", "structure": {"cell": {"a": 7.184, "b": 18.943, "c": 14.099, "beta": 115.84}, "sites": [["Ga", "4e", 0.0699, 0.221, 0.2631], ["Ga", "4e", 0.2676, 0.6468, 0.9509], ["Sb", "4e", 0.1779, 0.0191, 0.9125], ["Te", "4e", 0.1015, 0.6034, 0.5064], ["Te", "4e", 0.4491, 0.016, 0.2603], ["Te", "4e", 0.4669, 0.6145, 0.6874], ["Te", "4e", 0.492, 0.0818, 0.0961], ["Cl", "4e", 0.0038, 0.083, 0.6313], ["Cl", "4e", 0.0096, 0.1123, 0.2868], ["Cl", "4e", 0.1926, 0.2176, 0.9062], ["Cl", "4e", 0.2351, 0.2365, 0.169], ["Cl", "4e", 0.2608, 0.7378, 0.838], ["Cl", "4e", 0.2953, 0.6998, 0.0915], ["Cl", "4e", 0.4527, 0.0924, 0.527]], "relaxed_in": "r²SCAN+rVV10", "starting_structure": "a measured one from the Crystallography Open Database"}, "values": {"electron_mass_mₑ": 1.4, "electron_masses_by_direction_mₑ": {"along a": 0.57, "along b": 5.3, "normal to the ab plane": 6.5}, "electron_density_of_states_mass_mₑ": 1.8, "effective_density_of_conduction_states_at_300_K_per_cm3": 6.2e+19, "conduction_bottom_at": "Γ", "distance_to_the_next_conduction_band_eV": 0.0, "hole_mass_mₑ": 1.8, "hole_masses_by_direction_mₑ": {"along a": 0.63, "normal to the ab plane": 19, "along b": 39}, "hole_density_of_states_mass_mₑ": 3.3, "effective_density_of_valence_states_at_300_K_per_cm3": 1.5e+20, "valence_top_at": "Γ", "distance_to_the_next_valence_band_eV": 0.0}, "ground_state": {"method": "r²SCAN+rVV10", "program": "dft", "energy_above_hull_meV_per_atom": 0, "magnetic_order": "none"}, "notes_on_the_results": {"notes": ["The remaining notes are on the crystal's structure and ground state.", "The ground state's band edges weren't searched for again with spin–orbit coupling, so its gap with that may be too wide."]}, "run_times": {"this_property": ["r²SCAN+rVV10 single point with band energies, 5 runs (56 atoms, 6 k-points): from 58 s (bands at 15 k-points) to 14 min (bands at 320 k-points) on 16 vCPUs, summing to 33 min.", "BoltzTraP2, band interpolation and Boltzmann transport (56 atoms, 12 bands, 346 irreducible k-points): 3 s on 4 vCPUs (AMD EPYC).", "Together these used 8.9 vCPU-hours."]}}